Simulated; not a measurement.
{"formula": "MoNi3Pt2", "space_group": "C2/m", "property": "relaxed structure and formation energy", "method": {"name": "r²SCAN", "program": "dft", "known_error": "On magnetic metals in our tests, it missed measured formation enthalpies by 0.08 eV per atom and volumes by 2% on average. Its competing phases and elements may have used any of our builds. Put on one zero, their energies agreed within 0.13 meV per atom in nine of ten, but about one magnetic run in fifty ended in another state."}, "notes": ["A learned potential took the relaxation's first steps, and DFT finished it. No distortion of lower symmetry was looked for, except any that an order of spins or orbitals brings, so the crystal may be unstable against one.", "The values with spin–orbit coupling rest on a further run, with no atom moved and the spins started along c. All the others leave it out.", "The hull is built from a list of measured and predicted phases of these elements, in the same method. Most of those were relaxed by a learned potential and then loosely by DFT, which in a few left the potential's cell as it was.", "In our tests the cohesive energies of 22 transition metals missed by 0.4 eV per atom on average, and a compound carries its elements' errors in proportion.", "The states at the Fermi level are averaged over about 0.1 eV.", "A label such as Ni1 counts that element's sites, in the structure's order.", "The formation energy is relative to bcc Mo, ferromagnetic fcc Ni and fcc Pt.", "Our list of phases has no other structure of this formula, so none was compared.", "r²SCAN can give a metal moments that are too large, or that the real one lacks, and can choose the wrong order."], "values": {"formation_energy_eV_per_atom": -0.108, "energy_above_hull_meV_per_atom": 85, "cohesive_energy_eV_per_atom": 5.27, "band_gap_eV": 0.0, "states_at_fermi_level_per_eV_per_atom": 0.9, "unenhanced_sommerfeld_coefficient_mJ_per_K2_per_mol_of_atoms": 2.13, "density_g_per_cm3": 14.21, "volume_Å3_per_atom": 12.89, "magnetic_order": "ferromagnetic", "kind_of_order_is_decided_in_this_method": true, "net_moment_μB_per_formula_unit": 1.15, "formation_energy_with_spin_orbit_eV_per_atom": -0.105, "band_gap_with_spin_orbit_eV": 0.0, "states_at_fermi_level_with_spin_orbit_per_eV_per_atom": 0.92, "dimensions_of_bonding": 3, "is_polar": false, "nearest_neighbours_Å": {"Ni–Ni": 2.41, "Ni–Pt": 2.52, "Mo–Ni": 2.55}, "neighbours": {"Mo": "4 Ni (1 at 2.55, 1 at 2.58 and 2 at 2.59 Å), 7 Pt at 2.70 to 2.80 Å and 1 Mo at 2.76 Å", "Ni1": "8 Ni at 2.43 to 2.77 Å, 1 Mo at 2.55 Å and 3 Pt (2 at 2.60 and 1 at 2.66 Å) [cuboctahedron]", "Ni2": "8 Ni at 2.41 to 2.78 Å, 2 Pt at 2.52 and 2.59 Å and 2 Mo at 2.59 Å [cuboctahedron]", "Ni3": "8 Ni (4 at 2.41 to 2.45 and 4 at 2.77 to 2.78 Å), 3 Pt (2 at 2.57 and 1 at 2.60 Å) and 1 Mo at 2.58 Å [cuboctahedron]", "Pt1": "4 Ni (2 at 2.57, 1 at 2.59 and 1 at 2.66 Å), 3 Mo (2 at 2.71 and 1 at 2.80 Å) and 5 Pt (3 at 2.78 and 2 at 2.79 Å)", "Pt2": "4 Ni (1 at 2.52 and 3 at 2.60 Å), 4 Pt (1 at 2.70, 1 at 2.78 and 2 at 2.79 Å) and 4 Mo (2 at 2.70 and 2 at 2.77 Å) [cuboctahedron]"}, "lowest_mixture_of_other_formulas": [{"formula": "MoPt2", "space_group": "Immm", "share_of_atoms": 0.5, "formation_energy_eV_per_atom": -0.387, "structure_is_from": "the Materials Project"}, {"formula": "Ni", "share_of_atoms": 0.5}], "energy_above_that_mixture_meV_per_atom": 85}, "structure": {"cell": {"a": 11.579, "b": 3.867, "c": 7.914, "beta": 119.15}, "sites": [["Mo", "4i", 0.1306, 0, 0.1434], ["Ni", "4i", 0.053, 0, 0.3942], ["Ni", "4i", 0.2906, 0, 0.6077], ["Ni", "4i", 0.3804, 0, 0.389], ["Pt", "4i", 0.2047, 0, 0.8551], ["Pt", "4i", 0.468, 0, 0.1425]], "relaxed_in": "r²SCAN", "before_relaxation": {"source": "a calculated one from the Alexandria database", "space_group": "C2/m", "cell": {"a": 11.633, "b": 3.88, "c": 8.059, "beta": 118.78}, "sites": [["Mo", "4i", 0.1329, 0, 0.1453], ["Ni", "4i", 0.0513, 0, 0.3911], ["Ni", "4i", 0.2902, 0, 0.6104], ["Ni", "4i", 0.3785, 0, 0.3865], ["Pt", "4i", 0.2051, 0, 0.8575], ["Pt", "4i", 0.4682, 0, 0.1407]]}}, "run_times": {"relaxation_and_ground_state": ["The learned potential PET-OMat, first guess at the structure, which DFT may not use (12 atoms): 15 s on 4 vCPUs (AMD EPYC).", "r²SCAN single point, 2 runs (12 atoms): 29 s (288 k-points, light settings) and 42 s (60 k-points, spin-polarised) on 4 vCPUs (Intel Xeon).", "r²SCAN single point, 38 runs (spin-polarised): from 9 s (12 atoms, 288 k-points, light settings) to 4.1 min (24 atoms, 150 k-points, light settings) on 16 vCPUs, summing to 50 min.", "r²SCAN relaxation, 5 runs (spin-polarised): from 30 s (24 atoms, 120 k-points, 5 steps) to 96 s (24 atoms, 144 k-points, 6 steps) on 16 vCPUs, summing to 5.2 min.", "r²SCAN single point, 8 runs (spin-polarised, light settings): from 3.9 min (24 atoms, 144 k-points) to 12 min (12 atoms, 288 k-points) on 16 vCPUs, summing to 63 min.", "r²SCAN single point with band energies (12 atoms, 784 k-points, bands at 386 k-points, spin-polarised): 90 s on 16 vCPUs (Intel Xeon).", "r²SCAN single point with density of states (12 atoms, 120 k-points, 960-point k-mesh for the density of states, spin-polarised): 34 s on 16 vCPUs (Intel Xeon).", "r²SCAN+SOC single point with density of states (12 atoms, 120 k-points, 960-point k-mesh for the density of states): 1.9 min on 16 vCPUs (Intel Xeon).", "Together these used 33 vCPU-hours."]}}